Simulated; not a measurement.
{"property": "capture of carriers at a defect's level", "host": "β-Si₃N₄", "formula": "Si3N4", "space_group": "P6_3/m", "defect": "C on a site of Si next to P on a site of Si", "symbol": "C_Si–P_Si", "level": "(0/-1)", "series": ["Capture at the levels of C_Si–P_Si in β-Si₃N₄", "Capture at the (0/-1) level of C_Si in β-Si₃N₄, alone and with a neighbouring defect", "Capture at the (0/-1) level of P_Si in β-Si₃N₄, alone and with a neighbouring defect"], "method": "Every value is calculated by DFT, and not measured, in our plane-wave PAW DFT code. Each is under its method's name: the screened hybrid HSE06; DD-r²SCAN, which is r²SCAN with a share of 1/ε∞ = 0.248 of unscreened exact exchange; the middle-range hybrid HISS; or plain r²SCAN, whose gap is too narrow. The cell has 168 sites, on r²SCAN's lattice, with one mean-value k-point and smooth cutoffs centred on 480 eV (HSE06 and HISS) and 510 eV (DD-r²SCAN and r²SCAN). Each charge's start came from a search of many sites, shapes and spins in r²SCAN and HSE06, on an earlier build. HSE06 relaxed those starts. To find two states that a downhill path joins, one charge's structure is then given the other charge and relaxed. Each method relaxed both states at those spins, and followed each along the line through the minima, with closed shells kept unpolarised. Lower electronic states were searched for at both minima's structures, and not at the other points. The points take a looser SCF tolerance than the default, which moved a test's energy by under 0.2 meV. Where the carrier leaves its orbital on the defect, the difference of the two curves is extended as a straight line. Levels have Kumagai and Oba's correction (Phys. Rev. B 89, 195205), and count from that method's own band edges. The ions beyond the cell are added, as a second vibration that a point charge displaces, to the relaxation energies, Huang–Rhys factors, light, barriers and cross-sections. Cross-sections follow Alkauskas, Yan and Van de Walle (Phys. Rev. B 90, 075202), on each method's anharmonic curves. All take HSE06's electron–phonon coupling with the bands within 26 meV of the edge, uncorrected for the cell's charge, and a point charge's Sommerfeld factor at HSE06's harmonic mean mass. That analysis is by our own code. There is no spin–orbit coupling, dispersion term, vibrational entropy or narrowing of the gap by vibrations.", "lab_check": {"result": "This kind missed most of the marks that were set before it was compared with measurements. Only its levels passed. The figures are HSE06's, mostly for Si, Ge and GaN, and no gate oxide or silicon nitride was checked.", "levels": "Passed in HSE06 and DD-r²SCAN, and missed in the other two. 55 of 57 were found, and missed by 0.13 eV on average (10% of the gap), and by up to 0.67. DD-r²SCAN's missed by 0.13, HISS's by 0.18 and r²SCAN's by 0.28. Differences within a host missed by 0.14 eV, which is 90% of their mean size, though those over 0.2 eV had the right sign in 93% of pairs. The only three in oxides (Ga₂O₃ and ZnO) were all about 0.4 eV too shallow (34 to 71% of their depth). HSE06's gaps of GaN and AlN are 8% too narrow, and the other hybrids' 5 to 16% too wide. Oxides' gaps may be further off.", "relaxation_energies": "Missed. 20 were too large by 0.17 eV on average (53% of the measured mean), as an offset and not a factor, and the other hybrids' were larger still. In GaN about 0.07 eV of that comes from how the measured ones are defined. Changes within a host were good to 28%, and those over 0.1 eV had the right sign in 96% of pairs. Ten phonon energies were 37% too low, largely as they leave out the ions beyond the cell.", "light": "Missed. All 16 energies were too low, by 0.45 eV on average (17%; DD-r²SCAN's missed by 12% and HISS's by 11%) and by up to 1.3 in ZnO, though changes over 0.2 eV within a host all had the right sign. Ten widths in GaN were within 11% on average, but their order was unreliable.", "cross_sections": "Missed badly. 30 of 44 got a value. The 16 that release under three times their relaxation energy were off by a median factor of 10, and by up to 10⁵. The other 14 were off by a median factor of about 6,000, and by up to 10¹⁰ or more, nearly all too low, as were all 7 at attractive centres.", "barriers": "Missed. The cross-sections' own had a value for only 11, which missed by 0.02 eV on average, or as much as their size. Of the 16 classical barriers on the curves, 8 were under 0.1 eV, and the rest were 0.12 to 2.3 eV. So a high barrier or a small cross-section here doesn't show that the real capture is slow."}, "known_error": "A random sample, of 69 levels of 25 defects, was repeated in HSE06 in a cell about twice as large, at one k-point. In gaps over 2 eV the levels moved by 0.3% of the gap on average, the relaxation energies by 1.5% of their mean and the barriers by 5% of theirs. In narrower gaps those were 1.3%, 7% and 27%, the last mostly in a few cases. Cross-sections typically moved under twofold, but at worst by over 10⁵ (in Ge). By the later, fuller set of those repeats, about one in nine distances between the minima, and one in seven Huang–Rhys factors, moved by 10% or more. Searching 26 crossings in all coordinates changed their barriers by about 20% of their mean, and lowered 5 by over 0.1 eV. In a small cell, VASP's HSE06 repeated 172 sums of the two relaxation energies to 0.3% of their mean in the wider gaps, and to 0.5% in the narrower. In one more it ended in another electronic state, and was 55% higher. A barrier that rests on an extended curve is rough. Searching 61 defects again, with three times the random moves, found a lower state at 7 of their 183 stable charges (4%).", "definitions": "Q is the mass-weighted distance along the straight line from the higher charge's minimum (x = 0) to the lower's (x = 1). A charge's relaxation energy is its energy at the other's structure above its own minimum. Its phonon energy is from the cell's curvature along Q about that minimum, and its Huang–Rhys factor counts the phonons in its relaxation. A barrier on the curves is the least classical energy at which the two states meet, with the carrier at its band's edge. Tunnelling or a crossing off the line can make a real activation energy far lower, and a repulsive centre's field adds to it. Marcus's is (released − λ)²/4λ, for the mean relaxation energy λ, where the two are within twofold. A capture is inverted if it releases more than the final charge's relaxation energy. Light's energies are vertical ones, between the level and that band's edge. They're given where they lie in the gap and both charges keep the carrier on the defect, and don't show that it glows. A width is at half height, for a Gaussian. It takes one vibration along the line for all those in the cell, and so is narrower than they would give wherever soft and stiff ones both take part. A cross-section is for direct capture by many phonons alone, into one final structure, and is the coefficient over √(3kT/m), with the density-of-states mass. It leaves out capture through excited or hydrogen-like states, other vibrations, Auger capture and light, so a real one can be far larger. The carrier is taken to be in its band, though many oxides trap holes by themselves. A host's atom between the sites, with an empty site beside it, has sometimes just swung aside by about 1 Å, with its bonds whole. A small v is a vacancy.", "notes_with_values_in_HSE06_unless_they_name_another_method": ["Some of these results are doubtful; see the notes after them."], "band_gap_eV": {"HSE06": 5.77, "DD-r²SCAN": 6.95, "HISS": 6.62, "r²SCAN": 4.99}, "level_above_valence_band_eV": {"HSE06": 3.81, "DD-r²SCAN": 4.5, "HISS": 4.44, "r²SCAN": 3.25}, "distance_between_the_minima_u½Å": {"HSE06": 2.31, "DD-r²SCAN": 2.38, "HISS": 2.34, "r²SCAN": 2.38}, "longest_move_of_an_atom_Å": {"HSE06": 0.4, "DD-r²SCAN": 0.42, "HISS": 0.4, "r²SCAN": 0.42}, "part_of_each_relaxation_energy_from_ions_beyond_the_cell_eV": 0.21, "states": [{"charge": 0, "net_spin_μB": 1, "structure_in_HSE06": "One C lies 0.51 Å from a 4-fold site of Si, with 3 N at 1.44 to 1.46 Å. One P lies on a 4-fold site of Si, with 4 N at 1.54 to 1.68 Å. Those two atoms are 3.36 Å apart.", "relaxation_energy_eV": {"HSE06": 1.94, "DD-r²SCAN": 2.11, "HISS": 2.15, "r²SCAN": 1.94}, "phonon_energy_meV": {"HSE06": 52, "DD-r²SCAN": 55, "HISS": 55, "r²SCAN": 52}, "Huang_Rhys_factor": {"HSE06": 35.0, "DD-r²SCAN": 36.0, "HISS": 37.0, "r²SCAN": 35.0}}, {"charge": -1, "net_spin_μB": 0, "structure_in_HSE06": "One C lies 0.90 Å from a 4-fold site of Si, with 3 N at 1.50 to 1.52 Å and 1 Si at 1.95 Å. One P lies on a 4-fold site of Si, with 4 N at 1.53 to 1.69 Å. Those two atoms are 3.72 Å apart.", "relaxation_energy_eV": {"HSE06": 1.5, "DD-r²SCAN": 1.65, "HISS": 1.64, "r²SCAN": 1.48}, "phonon_energy_meV": {"HSE06": 76, "DD-r²SCAN": 80, "HISS": 80, "r²SCAN": 76}, "Huang_Rhys_factor": {"HSE06": 19.0, "DD-r²SCAN": 20.0, "HISS": 20.0, "r²SCAN": 18.0}}], "electron_capture": {"reaction": "C_Si–P_Si(0) + e⁻ → C_Si–P_Si(-1)", "centre": "neutral", "energy_released_eV": {"HSE06": 1.95, "DD-r²SCAN": 2.45, "HISS": 2.18, "r²SCAN": 1.74}, "barrier_on_the_curves_eV": {"DD-r²SCAN": "not found, as the level stops moving", "HISS": "not found, as the level stops moving", "r²SCAN": 0.04}, "Marcus's_barrier_eV": {"HSE06": 0.01, "DD-r²SCAN": 0.04, "HISS": 0.01, "r²SCAN": 0.0}, "emitted_light_eV": {"HSE06": 0.45, "DD-r²SCAN": 0.8, "HISS": 0.54, "r²SCAN": 0.25}, "its_width_at_0_K_eV": {"DD-r²SCAN": 0.48}, "absorbed_light_that_frees_the_carrier_eV": {"HSE06": 3.89, "DD-r²SCAN": 4.57, "HISS": 4.33, "r²SCAN": 3.68}, "doubts_on_the_cross_section": "With the coupling at C_Si–P_Si(0) instead, HSE06 gives 3.2e-16 cm².", "direct_multiphonon_cross_section_at_300_K_cm²": {"HSE06": 1.3e-14, "r²SCAN": 5.1e-14}, "in_HSE06": {"coupling_eV_per_u½Å": 0.1, "coupling_taken_at": "C_Si–P_Si(-1)", "Sommerfeld_factor_at_300_K": 1.0, "coefficient_at_300_K_cm³_per_s": 1.8e-07, "cross_section_cm²": {"150 K": 1.7e-14, "450 K": 1.2e-14}, "its_activation_energy_near_300_K_eV": -0.01}}, "hole_capture": {"reaction": "C_Si–P_Si(-1) + h⁺ → C_Si–P_Si(0)", "centre": "attractive", "energy_released_eV": {"HSE06": 3.81, "DD-r²SCAN": 4.5, "HISS": 4.44, "r²SCAN": 3.25}, "barrier_rests_on_an_extended_curve_in": "DD-r²SCAN, HISS and r²SCAN", "Marcus's_barrier_eV": {"HSE06": 0.64, "DD-r²SCAN": 0.91, "HISS": 0.86, "r²SCAN": 0.35}, "emitted_light_eV": {"HSE06": 1.88, "DD-r²SCAN": 2.38, "HISS": 2.29, "r²SCAN": 1.31}, "its_width_at_0_K_eV": {"HSE06": 0.83, "DD-r²SCAN": 0.88, "HISS": 0.89, "r²SCAN": 0.8}, "absorbed_light_that_frees_the_carrier_eV": {"HSE06": 5.31, "DD-r²SCAN": 6.15, "HISS": 6.08, "r²SCAN": 4.73}, "doubts_on_the_cross_section": "An attractive centre often captures much faster through its hydrogen-like states.", "direct_multiphonon_cross_section_at_300_K_cm²": {"HSE06": 3.3e-18, "DD-r²SCAN": 3.4e-20, "HISS": 1.9e-19, "r²SCAN": 4.5e-16}, "its_range_among_the_hybrids_in_decades": 2.0, "in_HSE06": {"coupling_eV_per_u½Å": 0.025, "coupling_taken_at": "C_Si–P_Si(0)", "Sommerfeld_factor_at_300_K": 21.0, "coefficient_at_300_K_cm³_per_s": 3.8e-11, "cross_section_cm²": {"150 K": 4.7e-18, "450 K": 4.4e-18}, "its_activation_energy_near_300_K_eV": 0.0}}, "agreement_between_methods": {"the_level_lies": {"in the gap's upper half": "HSE06, DD-r²SCAN, HISS and r²SCAN"}, "the_lower_barrier_on_the_curves_is": {"the electron's": "HSE06 and r²SCAN"}, "the_electron's_capture_is": {"inverted": "HSE06, DD-r²SCAN, HISS and r²SCAN"}, "the_hole's_capture_is": {"inverted": "HSE06, DD-r²SCAN, HISS and r²SCAN"}, "range_of_λ_among_the_hybrids_as_percent_of_its_mean": 10}, "atoms_in_HSE06": {"orbital_that_takes_the_carrier": "By Löwdin's projections at x = 0.5 and one k-point, which can make like atoms differ, it has 54% on C1 (mostly p), 7% on N1 (mostly p) and 7% on Si1 (mostly p), and 2% on the half of the atoms that is furthest from the defect.", "bonds_and_near_distances_that_change_most_Å_from_0_to_-1": ["Si1–C1 2.523 → 1.949", "Si1–N8 1.740 → 1.896", "N2–Si2 1.775 → 1.706", "N3–C1 1.455 → 1.518", "N1–C1 1.436 → 1.499", "N2–C1 1.453 → 1.498"], "columns": "atom | place at x = 0, in Å from the defect's middle | move to x = 1, in Å | moments at x = 0 and 1, in μB | Bader charges likewise", "nearest_atoms": ["C1 | 0.00 -0.18 1.67 | -0.01 -0.17 0.36 | 0.52 0.00 | 1.07 0.45", "P1 | 0.00 0.18 -1.67 | 0.00 0.00 0.02 | 0.01 0.00 | 3.62 3.61", "N1 | 1.22 -0.88 1.37 | 0.01 -0.01 0.01 | 0.08 0.00 | -1.91 -1.95", "N2 | -0.02 0.89 2.65 | 0.06 0.14 -0.04 | 0.05 0.00 | -1.94 -1.95", "N3 | -1.25 -0.87 1.36 | -0.04 0.02 0.02 | 0.06 0.00 | -1.94 -1.97", "N4 | 0.02 1.14 -0.47 | -0.01 0.00 0.02 | 0.03 0.00 | -2.23 -2.24", "N5 | 1.31 -0.87 -1.68 | 0.00 0.00 0.00 | 0.00 0.00 | -2.32 -2.32", "N6 | -0.05 1.02 -3.12 | 0.00 0.00 0.01 | 0.00 0.00 | -2.33 -2.33", "N7 | -1.32 -0.86 -1.67 | 0.00 0.00 0.01 | 0.00 0.00 | -2.33 -2.33", "Si1 | 0.00 0.06 4.18 | -0.01 -0.11 -0.23 | 0.04 0.00 | 3.18 3.16", "Si2 | -0.22 2.65 2.62 | 0.02 0.07 -0.02 | 0.02 0.00 | 3.17 3.18", "N8 | -0.02 1.04 5.62 | -0.01 -0.05 -0.08 | 0.01 0.00 | -2.39 -2.37"]}, "curves_in_HSE06": {"columns": "x | Q in u½Å | the cell's energy in eV above its own minimum, of C_Si–P_Si(0) | of C_Si–P_Si(-1). Brackets mark a point that the curve leaves out, as one charge's electrons are changing their state there or before it, and a dash one that wasn't obtained.", "points": ["-0.99 | -2.30 | 2.604 | (4.116)", "-0.76 | -1.75 | 1.415 | 3.025", "-0.53 | -1.22 | 0.631 | 2.276", "-0.31 | -0.73 | 0.202 | 1.791", "0.00 | 0.00 | 0.000 | 1.294", "0.25 | 0.58 | 0.092 | 0.942", "0.50 | 1.16 | 0.356 | 0.555", "0.75 | 1.73 | 0.860 | 0.181", "1.00 | 2.31 | 1.731 | 0.000", "1.24 | 2.86 | 2.976 | 0.247", "1.36 | 3.14 | 3.790 | 0.626", "1.51 | 3.49 | (4.907) | 1.435", "1.66 | 3.83 | – | 2.643"]}, "host_crystal": {"primitive_cell_Å": ["0.0000 0.0000 -2.9061", "3.8027 -6.5865 0.0000", "-7.6055 0.0000 0.0000"], "supercell_matrix": [[0, 2, 1], [0, 1, -1], [-4, -1, 0]], "nearest_image_Å": 13.2, "means_over_directions_in_r²SCAN": {"optical_permittivity": 4.02, "static_permittivity": 7.75, "mean_longitudinal_optical_phonon_meV": 130}, "masses_of_one_band_and_valley_in_HSE06": {"electron": {"density_of_states": 0.71, "harmonic_mean": 0.47}, "hole": {"density_of_states": 1.0, "harmonic_mean": 0.96}}}, "notes_on_the_results": {"notes_with_values_in_HSE06_unless_they_name_another_method": ["In DD-r²SCAN and HISS the level stops moving along the line before it reaches the conduction band. An excited state, which an extended curve may follow, or other motions could still take it there, so this doesn't show that electrons are captured slowly."]}, "run_times": ["HSE06 relaxation and search for lower electronic states in our DFT code, 3 runs (168 atoms): 16 to 21 s each on one H100.", "HSE06 in our DFT code: both charges' relaxations, the points of both curves, and the searches for lower electronic states (168 atoms): 144 s on one H100.", "HSE06 relaxation of the perfect supercell, and band edges in the primitive cell, in our DFT code (168 atoms): 27 s on one H200.", "HSE06 electron–phonon couplings with the band edges in our DFT code (168 atoms): 102 s on one H100.", "DD-r²SCAN in our DFT code: both charges' relaxations, the points of both curves, and the searches for lower electronic states (168 atoms): 196 s on one H100.", "DD-r²SCAN relaxation of the perfect supercell, and band edges in the primitive cell, in our DFT code (168 atoms): 17 s on one H200.", "HISS in our DFT code: both charges' relaxations, the points of both curves, and the searches for lower electronic states (168 atoms): 168 s on one H100.", "HISS relaxation of the perfect supercell, and band edges in the primitive cell, in our DFT code (168 atoms): 37 s on one H200.", "r²SCAN in our DFT code: both charges' relaxations, the points of both curves, and the searches for lower electronic states (168 atoms): 531 s on 32 vCPUs (AMD EPYC 9755).", "r²SCAN relaxation of the perfect supercell, and band edges in the primitive cell, in our DFT code (168 atoms): 12 s on 32 vCPUs (AMD EPYC)."]}